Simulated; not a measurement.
{"material": "amorphous Ni₆₆Si₂₇P₇", "nominal_atomic_percent": {"Ni": 66.0, "P": 7.0, "Si": 27.0}, "how_its_cells_were_made": "The learned potential PET-MAD-S 1.6 cooled 6 melts of about 100 atoms (starting temperature 1400 to 2000 K) at 16 to 22 K/ps, with its pressure corrected to DFT's, to 45% of their starting temperature, and then to 300 K in a few ps. VASP, in r²SCAN at one k-point, without spin, then relaxed each glass's atoms and volume at 0 K. So fast a quench leaves more disorder than a real glass has, and the composition may really crystallise or unmix.", "cell": "Number 6 of 6. One cell's values scatter about the glass's.", "atoms_in_the_cell": {"Ni": 67, "P": 8, "Si": 27}, "structure": {"method": "A learned potential's quench, relaxed in r²SCAN by VASP.", "cubic_cell_side_angstrom": 10.418, "positions_angstrom": {"Ni": [[2.51, 2.97, 3.45], [9.72, 3.82, 0.59], [2.27, 1.19, 7.64], [1.16, 9.37, 8.14], [7.52, 8.85, 5.26], [2.38, 5.25, 5.72], [3.79, 5.58, 9.33], [6.29, 0.56, 4.28], [5.25, 9.44, 0.38], [1.39, 5.25, 10.28], [5.66, 9.13, 2.77], [1.3, 7.51, 6.56], [7.43, 2.27, 5.74], [7.08, 6.47, 5.67], [8.62, 4.48, 5.46], [9.02, 9.73, 7.42], [0.13, 1.17, 6.4], [9.47, 8.49, 3.88], [9.97, 3.45, 7.39], [5.36, 3.27, 10.32], [9.97, 7.52, 8.35], [10.38, 5.99, 1.95], [9.39, 7.34, 5.97], [8.25, 1.59, 2.64], [3.52, 7.64, 7.53], [10.31, 1.0, 9.02], [3.79, 1.31, 0.28], [5.82, 4.12, 6.04], [1.3, 1.83, 0.43], [5.55, 8.74, 6.76], [4.13, 9.52, 4.71], [4.61, 7.01, 0.79], [7.23, 7.2, 3.21], [2.35, 7.01, 1.72], [0.15, 2.37, 2.6], [8.64, 5.69, 7.68], [2.0, 4.24, 7.98], [1.59, 9.35, 4.1], [0.95, 6.88, 4.17], [3.81, 0.67, 2.82], [4.45, 4.38, 4.01], [2.52, 1.05, 5.12], [7.95, 1.98, 9.99], [7.79, 10.17, 0.65], [5.76, 4.93, 1.95], [5.92, 6.15, 7.92], [6.46, 2.95, 3.5], [4.36, 6.96, 3.22], [6.01, 1.22, 1.71], [0.48, 4.4, 4.22], [4.79, 0.89, 6.48], [10.09, 10.33, 2.36], [8.79, 0.38, 4.86], [8.72, 4.13, 2.99], [7.94, 5.77, 1.25], [8.96, 8.11, 1.3], [1.97, 9.9, 1.41], [0.64, 7.85, 0.05], [7.67, 7.21, 9.57], [3.42, 4.77, 1.46], [4.64, 6.3, 5.63], [3.55, 3.05, 6.36], [6.9, 9.59, 8.76], [6.42, 2.11, 8.01], [4.23, 10.18, 8.6], [2.98, 8.49, 9.96], [7.73, 4.35, 9.5]], "P": [[0.55, 3.28, 9.3], [9.56, 1.36, 0.81], [3.72, 8.78, 1.85], [1.65, 0.9, 3.07], [5.68, 7.96, 4.66], [7.5, 3.94, 7.34], [4.07, 5.0, 7.23], [2.17, 0.15, 9.66]], "Si": [[6.73, 7.86, 1.12], [7.85, 9.76, 2.95], [5.17, 7.98, 9.07], [5.95, 0.95, 9.91], [6.0, 5.58, 10.18], [9.57, 6.0, 10.08], [0.2, 5.47, 6.43], [1.36, 2.98, 5.87], [2.96, 3.45, 10.09], [2.92, 9.69, 6.59], [4.2, 2.15, 8.39], [0.59, 8.22, 2.29], [9.14, 6.18, 3.93], [7.38, 3.4, 1.29], [9.33, 9.25, 9.66], [6.7, 5.08, 4.01], [9.44, 2.51, 4.58], [6.93, 0.17, 6.53], [8.64, 1.55, 7.64], [2.56, 5.49, 3.47], [0.09, 9.38, 5.76], [2.94, 7.6, 5.05], [4.61, 2.1, 4.57], [1.24, 4.12, 1.87], [7.67, 7.83, 7.41], [4.5, 2.85, 2.11], [1.78, 6.89, 8.73]]}}, "density": {"method": "The volume that VASP's r²SCAN gave after the learned potential's quench.", "known_error": "Against 31 measured amorphous metals it was 3% high on average, and its root-mean-square error in a change was 9%.", "g_per_cm3": 7.25}, "resistivity": {"method": "Calculated by the Kubo–Greenwood formula, in r²SCAN without spin, by our plane-wave PAW DFT code, at 500 eV on a shifted 3×3×3 mesh. The formula's delta function is broadened to a half-width of 0.1 eV at 1/e of its height. The conductivity is averaged over the axes. The structure is VASP's relaxed one, with no thermal motion, so the temperature enters only by the Fermi function. Spin–orbit coupling, localisation beyond the cell, and a real sample's impurities, voids and surfaces are left out.", "known_error": "It narrowly missed our bar on 93 measured amorphous metals with under 40% of Mn, Fe and Co. It was about 10% low on average, and the root-mean-square error of the logarithm was 26% (32% among films), against 53% for one constant. By a split made afterwards, the 71 that are based on transition metals give 21% against 28%, with 83% of clearly different pairs in the right order, where our bar is 85%. All ten that measure over 300 µΩ cm came out at 0.4 to 0.7 of that. Only one of the 93 held nitrogen, and none was a boride or phosphide of an early transition metal.", "cautions": ["Some of these results are doubtful; see the notes after them."], "at_300_k_microohm_cm": 148.0, "at_other_broadenings_microohm_cm": {"0.05 eV": 148.0, "0.2 eV": 160.0, "0.4 eV": 167.0}, "notes_on_the_results": {"cautions": ["In this cell, the program found no broadening at which the conductivity is level at 300 K.", "Among the checked alloys that were calculated at 100 to 200 µΩ cm, one constant did as well as this method (22%), so a small difference from another such alloy may not be real."]}}, "density_of_states": {"method": "Our sums over the same levels, in r²SCAN without spin, by our plane-wave PAW DFT code, each broadened by exp(−x²/s²) with s = 0.15 eV, and counting both spins.", "known_error": "It wasn't checked against measurements. A measured Sommerfeld coefficient is larger than the bare one, by the electrons' coupling to vibrations and spins.", "at_the_fermi_level_per_ev_and_atom": 0.43}, "run_times": ["r²SCAN ground state and Kubo–Greenwood sums in our DFT code (102 atoms): 162 s on 16 vCPUs (AMD EPYC)."]}